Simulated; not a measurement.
{"formula": "MnGa2Al6", "space_group": "P-62m", "property": "electric field gradients and quadrupole couplings", "method": {"name": "r²SCAN", "program": "dft", "known_error": "In our tests on 74 crystals, none a known magnet or with a U, 83 quadrupole couplings lay typically 10% from the measured ones, but small ones can be far off, and in four salts with nearly degenerate d orbitals Fe's Mössbauer splittings were mostly 1.6 to 3 times too large."}, "notes": ["The gradients are for atoms at rest. Vzz is the tensor's principal value of largest size. A coupling is the size of eQVzz/h, for the isotope's tabulated quadrupole moment Q (Stone, IAEA, INDC(NDS)-0833, 2021). A site's number counts its element's sites in the structure's order.", "The gradients are those of the magnetic state, whose order, uneven filling of the orbitals or slight distortion can give a site a gradient or an asymmetry that the structure's symmetry forbids. Where it makes a site's atoms differ, the largest is given. An NQR line leaves out the hyperfine field of that order, which would split it.", "The remaining notes are on the crystal's structure and ground state.", "r²SCAN can give a metal moments that are too large, or that the real one lacks, and can choose the wrong order."], "caution": "Some of these results are doubtful; see the notes after them.", "values": {"sites": {"Mn": {"Vzz_1e21_V_per_m2": 0.6, "asymmetry": 0.0, "isotope": "55Mn", "quadrupole_coupling_size_MHz": 4.83, "highest_NQR_line_MHz": 1.45}, "Ga": {"Vzz_1e21_V_per_m2": 6.16, "asymmetry": 0.0, "isotope": "69Ga", "quadrupole_coupling_size_MHz": 25.5, "highest_NQR_line_MHz": 12.7}, "Al1": {"Vzz_1e21_V_per_m2": -1.78, "asymmetry": 0.25, "Vzz_axis": "at right angles to c (towards a neighbouring Mn)", "isotope": "27Al", "quadrupole_coupling_size_MHz": 6.32, "highest_NQR_line_MHz": 1.87}, "Al2": {"Vzz_1e21_V_per_m2": 0.73, "asymmetry": 0.28, "Vzz_axis": "at right angles to c", "isotope": "27Al", "quadrupole_coupling_size_MHz": 2.58, "highest_NQR_line_MHz": 0.762}}}, "structure": {"cell": {"a": 7.362, "c": 2.995}, "sites": [["Mn", "1a", 0, 0, 0], ["Ga", "2d", "1/3", "2/3", 0.5], ["Al", "3f", 0.3619, 0, 0], ["Al", "3g", 0.7169, 0, 0.5]], "relaxed_in": "r²SCAN", "starting_structure": "a calculated one from the Alexandria database"}, "ground_state": {"method": "r²SCAN", "program": "dft", "energy_above_hull_meV_per_atom": 88, "magnetic_order": "ferromagnetic"}, "notes_on_the_results": {"notes": ["By Löwdin's projections, Al1's p orbital along the axis of Vzz holds 0.72 electrons, and the two across it 0.60 each on average; Al2's p orbital along the axis of Vzz holds 0.65 electrons, and the two across it 0.72 each on average. These counts move charge from anions to cations, so they compare only between sites with like neighbours, and to about 0.03 electron. In our tests an imbalance of under 0.2 electron followed the gradient poorly.", "At Mn and Ga, a coarser mesh of k-points may change the gradient by up to a quarter, or by 0.04 × 10²¹ V/m² where it is small."]}, "run_times": {"this_property": ["r²SCAN single point with electric field gradients, 2 runs (9 atoms, spin-polarised): 30 s (1,701 k-points) and 41 s (3,267 k-points) on 16 vCPUs (AMD EPYC).", "r²SCAN single point (9 atoms, 833 k-points, spin-polarised): 75 s on 4 vCPUs (AMD EPYC).", "Together these used 24 vCPU-minutes."]}}